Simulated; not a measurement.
{"formula": "MgHf2ZrN4", "space_group": "Imma", "property": "relaxed structure and formation energy", "method": {"name": "r²SCAN", "program": "dft", "known_error": "On compounds other than oxides and halides in our tests, it missed measured formation enthalpies by 0.06 eV per atom and volumes by 1.6% on average. Its competing phases and elements may have used any of our builds. Put on one zero, their energies agreed within 0.13 meV per atom in nine of ten, but about one magnetic run in fifty ended in another state."}, "notes": ["A learned potential took the relaxation's first steps, and DFT finished it. No distortion of lower symmetry was looked for, except any that an order of spins or orbitals brings, so the crystal may be unstable against one.", "The values with spin–orbit coupling rest on a further run, with no atom moved. All the others leave it out.", "The hull is built from a list of measured and predicted phases of these elements, in the same method. Most of those were relaxed by a learned potential and then loosely by DFT, which in a few left the potential's cell as it was.", "In our tests the cohesive energies of 22 transition metals missed by 0.4 eV per atom on average, and a compound carries its elements' errors in proportion.", "The states at the Fermi level are averaged over about 0.1 eV.", "A label such as Hf1 counts that element's sites, in the structure's order.", "The formation energy is relative to hcp Mg, hcp Hf, ω-Zr (lower in r²SCAN than its usual form) and N₂ molecules.", "Our list of phases has no other structure of this formula, so none was compared."], "values": {"formation_energy_eV_per_atom": -1.793, "energy_above_hull_meV_per_atom": 31, "cohesive_energy_eV_per_atom": 6.7, "band_gap_eV": 0.0, "states_at_fermi_level_per_eV_per_atom": 0.21, "unenhanced_sommerfeld_coefficient_mJ_per_K2_per_mol_of_atoms": 0.49, "density_g_per_cm3": 9.56, "volume_Å3_per_atom": 11.47, "magnetic_order": "none", "formation_energy_with_spin_orbit_eV_per_atom": -1.791, "band_gap_with_spin_orbit_eV": 0.0, "states_at_fermi_level_with_spin_orbit_per_eV_per_atom": 0.21, "dimensions_of_bonding": 3, "is_polar": false, "nearest_neighbours_Å": {"Hf–N": 2.23, "Mg–N": 2.25, "Zr–N": 2.27}, "neighbours": {"Mg": "6 N (2 at 2.25 and 4 at 2.27 Å) [MgN₆ octahedron]", "Hf1": "6 N (4 at 2.24 and 2 at 2.26 Å), 4 Zr at 3.19 Å, 6 Hf at 3.19 Å and 2 Mg at 3.19 Å [HfN₆ octahedron]", "Hf2": "6 N at 2.23 Å, 4 Mg at 3.19 Å, 6 Hf at 3.19 Å and 2 Zr at 3.19 Å [HfN₆ octahedron]", "Zr": "6 N (2 at 2.27 and 4 at 2.28 Å), 6 Hf at 3.19 Å, 4 Mg at 3.19 Å and 2 Zr at 3.19 Å [ZrN₆ octahedron]", "N1": "3 Hf (2 at 2.23 and 1 at 2.26 Å), 1 Mg at 2.25 Å and 2 Zr at 2.28 Å", "N2": "3 Hf (1 at 2.23 and 2 at 2.24 Å), 1 Zr at 2.27 Å and 2 Mg at 2.27 Å"}, "shortest_distances_of_other_pairs_Å": {"Mg–Mg": 3.19}, "lowest_mixture_of_other_formulas": [{"formula": "MgHfN2", "space_group": "I4_1/amd", "share_of_atoms": 0.5, "formation_energy_eV_per_atom": -1.68, "structure_is_by_analogy": true}, {"formula": "HfZrN2", "space_group": "P6_3/mmc", "share_of_atoms": 0.5, "formation_energy_eV_per_atom": -1.97, "structure_is_from": "Alexandria"}], "energy_above_that_mixture_meV_per_atom": 31}, "structure": {"cell": {"a": 6.381, "b": 6.386, "c": 9.01}, "sites": [["Mg", "4a", 0, 0, 0], ["Hf", "4b", 0, 0, 0.5], ["Hf", "4c", 0.25, 0.25, 0.25], ["Zr", "4d", 0.25, 0.25, 0.75], ["N", "8h", 0, 0.0053, 0.2492], ["N", "8i", 0.246, 0.25, 0.4978]], "relaxed_in": "r²SCAN", "before_relaxation": {"source": "a calculated one from the Alexandria database", "space_group": "Imma", "cell": {"a": 6.406, "b": 6.418, "c": 9.06}, "sites": [["Mg", "4a", 0, 0, 0], ["Hf", "4b", 0, 0, 0.5], ["Hf", "4c", 0.25, 0.25, 0.25], ["Zr", "4d", 0.25, 0.25, 0.75], ["N", "8h", 0, 0.0074, 0.2497], ["N", "8i", 0.2456, 0.25, 0.4969]]}}, "notes_on_the_results": {"notes": ["Through its 6 N, Mg shares edges with 2 Mg, 6 Hf and 4 Zr, and corners with 6 Hf. Through its 6 N, Hf1 shares edges with 2 Mg, 6 Hf and 4 Zr, and corners with 6 Mg. Through its 6 N, Hf2 shares edges with 4 Mg, 6 Hf and 2 Zr, and corners with 6 Zr. Through its 6 N, Zr shares edges with 4 Mg, 6 Hf and 2 Zr, and corners with 6 Hf.", "No lower state came from starting with parallel or opposed spins."]}, "run_times": {"relaxation_and_ground_state": ["The learned potential PET-MAD, first guess at the structure, which DFT may not use (16 atoms): 11 s on 4 vCPUs (AMD EPYC).", "r²SCAN single point, 3 runs (16 atoms): from 12 s (192 k-points, light settings) to 14 s (48 k-points, spin-polarised) on 4 vCPUs (AMD EPYC), summing to 38 s.", "r²SCAN single point, 9 runs: from 8 s (16 atoms, 192 k-points, spin-polarised, light settings) to 33 s (32 atoms, 96 k-points, spin-polarised, light settings) on 16 vCPUs, summing to 2.3 min.", "r²SCAN relaxation, 2 runs (16 atoms): 9 s (192 k-points, 5 steps) and 15 s (8×8×8 k-mesh, 4 steps) on 16 vCPUs (AMD EPYC).", "r²SCAN single point with band energies (16 atoms, 6×6×6 k-mesh, bands at 195 k-points): 16 s on 16 vCPUs (AMD EPYC).", "r²SCAN single point with density of states (16 atoms, 5×5×5 k-mesh, 10×10×10 k-mesh for the density of states): 15 s on 16 vCPUs (AMD EPYC).", "r²SCAN+SOC single point with density of states (16 atoms, 5×5×5 k-mesh, 10×10×10 k-mesh for the density of states): 40 s on 16 vCPUs (AMD EPYC).", "Together these used 65 vCPU-minutes."]}}